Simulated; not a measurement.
{"material": "amorphous Ta₀.₉Sn₀.₁O₂.₄₅ on GaN", "family": "amorphous insulators on GaN and silicon carbide", "design": {"channel": "GaN", "host": "Ta", "guest": "Sn", "share": 0.1, "nitrogen": 0}, "what": "one periodic stack of amorphous Ta₀.₉Sn₀.₁O₂.₄₅ and GaN(0001), with two interfaces", "formula": "Ga120Sn3Ta28H18N120O85", "method": "Quenched from the melt with the learned potential PET-MAD, and partly relaxed in r²SCAN with the channel's inner planes held. The barriers use this stack's line-up, HSE06 edges for the channel, and dielectric-dependent PBE0 edges for the vibrating glass. The channel is two mirrored halves, whose backs are capped with hydrogen and face each other across a gap.", "check_against_measurements": {"summary": "Barriers for holes were compared with 18 photoemission values from three groups, mostly of simple oxides on GaN. A change of insulator within one group's values was 0.63 eV off, against 1.03 eV for predicting no change, but among the metal oxides alone it was hardly better than predicting no change. Barriers for electrons failed the same check (1.6 eV off, no better than no change), and oxynitrides, the interface's own dipole and the other properties are unchecked.", "properties": {"barrier for holes": {"bar": "missed, with an error in a change of 0.63 eV, where 0.5 was allowed and predicting no change gives 1.03", "least_change_taken_as_resolved": "0.65 eV"}}, "failed": {"barrier for electrons": "an error in a change of 1.63 eV, against a bar of 0.50 and 1.60 for predicting no change"}}, "known_limit": "Against 12 measured cases on GaN and SiC, ten of this method's conduction edges were within about 0.8 eV, as often high as low. MgO's was about 3 eV too low, and that of an oxide of Al and Ti 1.5 eV too high. So a change in the barrier for electrons between insulators was no better than predicting none.", "caveats": ["By our own rule, a cell is partly crystallised if its cations' strongest Bragg peak is over half a perfect crystal's. Glassy ones have 0.15 to 0.4 of it, and some lie between.", "The hybrid's gaps of these glasses can miss those of real films by about 2 eV either way. Silica's is 9.9 eV against a measured 8.9 (Afanas'ev and Stesmans, 2000), and MgO's barriers on GaN are 2.3 eV for holes and 0.1 for electrons, against a measured 1.2 and 2.8 (Supardan and colleagues, 2019)."], "against_photoemission": "This very pair wasn't compared. In the check's Ta₂O₅ on GaN, the insulator's conduction edge over the channel's valence edge is 0.78 eV above one group's measured value, and the barrier for holes is 0.44 eV above one group's measured value. This design may miss by another amount.", "quench_ps": 13.8, "partly_crystallised": false, "strongest_bragg_peak_of_the_cations": 0.391, "barriers_ev": {"electrons": 1.539, "holes": 0.964}, "r2scan_gap_at_one_k_point_ev": 2.272, "largest_force_left_ev_angstrom": 0.555, "structure_from_learned_potential": {"lattice_angstrom": [[9.567, 5.524, 0.0], [-9.567, 5.524, 0.0], [0.0, 0.0, 47.517]], "sites_fractional": [["Ga", 0.0042, 0.5116, 0.5911], ["Ga", 0.17, 0.8426, 0.5898], ["Ga", 0.0011, 0.0045, 0.5902], ["Ga", 0.1696, 0.3383, 0.592], ["Ga", 0.3364, 0.6747, 0.5897], ["Ga", 0.3355, 0.1735, 0.5892], ["Ga", 0.4997, 0.5047, 0.59], ["Ga", 0.667, 0.8365, 0.589], ["Ga", 0.5018, 0.0086, 0.5922], ["Ga", 0.6703, 0.3381, 0.5894], ["Ga", 0.8328, 0.6685, 0.5902], ["Ga", 0.8321, 0.1709, 0.5914], ["N", 0.1704, 0.675, 0.576], ["N", 0.3377, 0.0077, 0.5767], ["N", 0.1673, 0.1715, 0.5767], ["N", 0.3332, 0.5051, 0.5775], ["N", 0.5018, 0.8422, 0.577], ["N", 0.5018, 0.3387, 0.5764], ["N", 0.6665, 0.6706, 0.5763], ["N", 0.8355, 0.0049, 0.5771], ["N", 0.6669, 0.1704, 0.5767], ["N", 0.837, 0.5045, 0.5763], ["N", 0.9995, 0.8369, 0.5775], ["N", 0.0018, 0.3395, 0.5792], ["Ga", 0.167, 0.6675, 0.5357], ["Ga", 0.3346, 0.0009, 0.5359], ["Ga", 0.1668, 0.1674, 0.5359], ["Ga", 0.3331, 0.5004, 0.5362], ["Ga", 0.4999, 0.8349, 0.536], ["Ga", 0.5004, 0.3339, 0.5357], ["Ga", 0.6666, 0.6669, 0.5357], ["Ga", 0.8339, 0.0009, 0.536], ["Ga", 0.6663, 0.1666, 0.536], ["Ga", 0.8342, 0.5005, 0.5357], ["Ga", 0.9999, 0.8336, 0.5361], ["Ga", 0.0003, 0.3343, 0.5369], ["N", 0.0, 0.5, 0.5223], ["N", 0.1667, 0.8333, 0.5223], ["N", 0.0, 0.0, 0.5223], ["N", 0.1667, 0.3333, 0.5223], ["N", 0.3333, 0.6667, 0.5223], ["N", 0.3333, 0.1667, 0.5223], ["N", 0.5, 0.5, 0.5223], ["N", 0.6667, 0.8333, 0.5223], ["N", 0.5, 0.0, 0.5223], ["N", 0.6667, 0.3333, 0.5223], ["N", 0.8333, 0.6667, 0.5223], ["N", 0.8333, 0.1667, 0.5223], ["Ga", 0.0, 0.5, 0.4812], ["Ga", 0.1667, 0.8333, 0.4812], ["Ga", 0.0, 0.0, 0.4812], ["Ga", 0.1667, 0.3333, 0.4812], ["Ga", 0.3333, 0.6667, 0.4812], ["Ga", 0.3333, 0.1667, 0.4812], ["Ga", 0.5, 0.5, 0.4812], ["Ga", 0.6667, 0.8333, 0.4812], ["Ga", 0.5, 0.0, 0.4812], ["Ga", 0.6667, 0.3333, 0.4812], ["Ga", 0.8333, 0.6667, 0.4812], ["Ga", 0.8333, 0.1667, 0.4812], ["N", 0.1667, 0.6667, 0.4677], ["N", 0.3333, 1.0, 0.4677], ["N", 0.1667, 0.1667, 0.4677], ["N", 0.3333, 0.5, 0.4677], ["N", 0.5, 0.8333, 0.4677], ["N", 0.5, 0.3333, 0.4677], ["N", 0.6667, 0.6667, 0.4677], ["N", 0.8333, 1.0, 0.4677], ["N", 0.6667, 0.1667, 0.4677], ["N", 0.8333, 0.5, 0.4677], ["N", 0.0, 0.8333, 0.4677], ["N", 1.0, 0.3333, 0.4677], ["Ga", 0.1667, 0.6667, 0.4265], ["Ga", 0.3333, 1.0, 0.4265], ["Ga", 0.1667, 0.1667, 0.4265], ["Ga", 0.3333, 0.5, 0.4265], ["Ga", 0.5, 0.8333, 0.4265], ["Ga", 0.5, 0.3333, 0.4265], ["Ga", 0.6667, 0.6667, 0.4265], ["Ga", 0.8333, 1.0, 0.4265], ["Ga", 0.6667, 0.1667, 0.4265], ["Ga", 0.8333, 0.5, 0.4265], ["Ga", 0.0, 0.8333, 0.4265], ["Ga", 1.0, 0.3333, 0.4265], ["N", 0.0, 0.5, 0.413], ["N", 0.1667, 0.8333, 0.413], ["N", 0.0, 0.0, 0.413], ["N", 0.1667, 0.3333, 0.413], ["N", 0.3333, 0.6667, 0.413], ["N", 0.3333, 0.1667, 0.413], ["N", 0.5, 0.5, 0.413], ["N", 0.6667, 0.8333, 0.413], ["N", 0.5, 0.0, 0.413], ["N", 0.6667, 0.3333, 0.413], ["N", 0.8333, 0.6667, 0.413], ["N", 0.8333, 0.1667, 0.413], ["Ga", 0.0, 0.5, 0.3718], ["Ga", 0.1667, 0.8333, 0.3718], ["Ga", 0.0, 0.0, 0.3718], ["Ga", 0.1667, 0.3333, 0.3718], ["Ga", 0.3333, 0.6667, 0.3718], ["Ga", 0.3333, 0.1667, 0.3718], ["Ga", 0.5, 0.5, 0.3718], ["Ga", 0.6667, 0.8333, 0.3718], ["Ga", 0.5, 0.0, 0.3718], ["Ga", 0.6667, 0.3333, 0.3718], ["Ga", 0.8333, 0.6667, 0.3718], ["Ga", 0.8333, 0.1667, 0.3718], ["N", 0.1667, 0.6667, 0.3584], ["N", 0.3333, 1.0, 0.3584], ["N", 0.1667, 0.1667, 0.3584], ["N", 0.3333, 0.5, 0.3584], ["N", 0.5, 0.8333, 0.3584], ["N", 0.5, 0.3333, 0.3584], ["N", 0.6667, 0.6667, 0.3584], ["N", 0.8333, 1.0, 0.3584], ["N", 0.6667, 0.1667, 0.3584], ["N", 0.8333, 0.5, 0.3584], ["N", 0.0, 0.8333, 0.3584], ["N", 1.0, 0.3333, 0.3584], ["H", 0.3333, 1.0, 0.3369], ["H", 0.1667, 0.1667, 0.3369], ["H", 0.3333, 0.5, 0.3369], ["H", 0.5, 0.8333, 0.3369], ["H", 0.6667, 0.6667, 0.3369], ["H", 0.6667, 0.1667, 0.3369], ["H", 0.8333, 0.5, 0.3369], ["H", 0.0, 0.8333, 0.3369], ["H", 1.0, 0.3333, 0.3369], ["Ga", 0.0027, 0.5, 0.9994], ["Ga", 0.1673, 0.8365, 0.0005], ["Ga", 0.9943, 0.0001, 0.9998], ["Ga", 0.1643, 0.3334, 0.0003], ["Ga", 0.3341, 0.6699, 0.9999], ["Ga", 0.3313, 0.1675, 0.0001], ["Ga", 0.495, 0.495, 0.9979], ["Ga", 0.663, 0.8414, 0.9996], ["Ga", 0.4943, 0.0002, 0.0013], ["Ga", 0.6643, 0.3293, 0.0008], ["Ga", 0.8306, 0.6675, 0.0062], ["Ga", 0.8341, 0.1705, 0.0016], ["N", 0.1657, 0.6687, 0.0131], ["N", 0.3298, 0.0027, 0.0149], ["N", 0.163, 0.1648, 0.0131], ["N", 0.3332, 0.5014, 0.0129], ["N", 0.4974, 0.835, 0.0148], ["N", 0.5, 0.3336, 0.0135], ["N", 0.6623, 0.6689, 0.0115], ["N", 0.8306, 0.0015, 0.0146], ["N", 0.6646, 0.1648, 0.0143], ["N", 0.8331, 0.5003, 0.0127], ["N", 0.9973, 0.8343, 0.0137], ["N", 0.9996, 0.3356, 0.0149], ["Ga", 0.167, 0.667, 0.0542], ["Ga", 0.3334, 0.0008, 0.0551], ["Ga", 0.1664, 0.1665, 0.0543], ["Ga", 0.3333, 0.5003, 0.054], ["Ga", 0.4997, 0.8337, 0.055], ["Ga", 0.4997, 0.3332, 0.0544], ["Ga", 0.6639, 0.667, 0.0545], ["Ga", 0.833, 0.0002, 0.0549], ["Ga", 0.6663, 0.1657, 0.0549], ["Ga", 0.8338, 0.4985, 0.055], ["Ga", 0.0015, 0.8353, 0.0552], ["Ga", 0.0003, 0.3335, 0.0551], ["N", 0.0, 0.5, 0.0681], ["N", 0.1667, 0.8333, 0.0681], ["N", 0.0, 0.0, 0.0681], ["N", 0.1667, 0.3333, 0.0681], ["N", 0.3333, 0.6667, 0.0681], ["N", 0.3333, 0.1667, 0.0681], ["N", 0.5, 0.5, 0.0681], ["N", 0.6667, 0.8333, 0.0681], ["N", 0.5, 0.0, 0.0681], ["N", 0.6667, 0.3333, 0.0681], ["N", 0.8333, 0.6667, 0.0681], ["N", 0.8333, 0.1667, 0.0681], ["Ga", 0.0, 0.5, 0.1093], ["Ga", 0.1667, 0.8333, 0.1093], ["Ga", 0.0, 0.0, 0.1093], ["Ga", 0.1667, 0.3333, 0.1093], ["Ga", 0.3333, 0.6667, 0.1093], ["Ga", 0.3333, 0.1667, 0.1093], ["Ga", 0.5, 0.5, 0.1093], ["Ga", 0.6667, 0.8333, 0.1093], ["Ga", 0.5, 0.0, 0.1093], ["Ga", 0.6667, 0.3333, 0.1093], ["Ga", 0.8333, 0.6667, 0.1093], ["Ga", 0.8333, 0.1667, 0.1093], ["N", 0.1667, 0.6667, 0.1228], ["N", 0.3333, 1.0, 0.1228], ["N", 0.1667, 0.1667, 0.1228], ["N", 0.3333, 0.5, 0.1228], ["N", 0.5, 0.8333, 0.1228], ["N", 0.5, 0.3333, 0.1228], ["N", 0.6667, 0.6667, 0.1228], ["N", 0.8333, 1.0, 0.1228], ["N", 0.6667, 0.1667, 0.1228], ["N", 0.8333, 0.5, 0.1228], ["N", 0.0, 0.8333, 0.1228], ["N", 1.0, 0.3333, 0.1228], ["Ga", 0.1667, 0.6667, 0.164], ["Ga", 0.3333, 1.0, 0.164], ["Ga", 0.1667, 0.1667, 0.164], ["Ga", 0.3333, 0.5, 0.164], ["Ga", 0.5, 0.8333, 0.164], ["Ga", 0.5, 0.3333, 0.164], ["Ga", 0.6667, 0.6667, 0.164], ["Ga", 0.8333, 1.0, 0.164], ["Ga", 0.6667, 0.1667, 0.164], ["Ga", 0.8333, 0.5, 0.164], ["Ga", 0.0, 0.8333, 0.164], ["Ga", 1.0, 0.3333, 0.164], ["N", 0.0, 0.5, 0.1774], ["N", 0.1667, 0.8333, 0.1774], ["N", 0.0, 0.0, 0.1774], ["N", 0.1667, 0.3333, 0.1774], ["N", 0.3333, 0.6667, 0.1774], ["N", 0.3333, 0.1667, 0.1774], ["N", 0.5, 0.5, 0.1774], ["N", 0.6667, 0.8333, 0.1774], ["N", 0.5, 0.0, 0.1774], ["N", 0.6667, 0.3333, 0.1774], ["N", 0.8333, 0.6667, 0.1774], ["N", 0.8333, 0.1667, 0.1774], ["Ga", 0.0, 0.5, 0.2186], ["Ga", 0.1667, 0.8333, 0.2186], ["Ga", 0.0, 0.0, 0.2186], ["Ga", 0.1667, 0.3333, 0.2186], ["Ga", 0.3333, 0.6667, 0.2186], ["Ga", 0.3333, 0.1667, 0.2186], ["Ga", 0.5, 0.5, 0.2186], ["Ga", 0.6667, 0.8333, 0.2186], ["Ga", 0.5, 0.0, 0.2186], ["Ga", 0.6667, 0.3333, 0.2186], ["Ga", 0.8333, 0.6667, 0.2186], ["Ga", 0.8333, 0.1667, 0.2186], ["N", 0.1667, 0.6667, 0.2321], ["N", 0.3333, 1.0, 0.2321], ["N", 0.1667, 0.1667, 0.2321], ["N", 0.3333, 0.5, 0.2321], ["N", 0.5, 0.8333, 0.2321], ["N", 0.5, 0.3333, 0.2321], ["N", 0.6667, 0.6667, 0.2321], ["N", 0.8333, 1.0, 0.2321], ["N", 0.6667, 0.1667, 0.2321], ["N", 0.8333, 0.5, 0.2321], ["N", 0.0, 0.8333, 0.2321], ["N", 1.0, 0.3333, 0.2321], ["H", 0.3333, 1.0, 0.2536], ["H", 0.1667, 0.1667, 0.2536], ["H", 0.3333, 0.5, 0.2536], ["H", 0.5, 0.8333, 0.2536], ["H", 0.6667, 0.6667, 0.2536], ["H", 0.6667, 0.1667, 0.2536], ["H", 0.8333, 0.5, 0.2536], ["H", 0.0, 0.8333, 0.2536], ["H", 1.0, 0.3333, 0.2536], ["O", 0.6754, 0.3067, 0.9629], ["O", 0.1766, 0.0265, 0.9131], ["Ta", 0.497, 0.2919, 0.7134], ["Ta", 0.4694, 0.2221, 0.835], ["Ta", 0.6536, 0.9014, 0.7627], ["O", 0.9591, 0.5899, 0.7146], ["O", 0.4972, 0.4813, 0.96], ["O", 0.389, 0.0182, 0.7999], ["O", 0.7997, 0.6401, 0.6278], ["O", 0.9056, 0.4584, 0.8019], ["O", 0.3497, 0.8852, 0.9171], ["O", 0.1048, 0.5584, 0.842], ["O", 0.3039, 0.1126, 0.862], ["O", 0.6738, 0.4036, 0.9102], ["O", 0.4741, 0.1711, 0.9195], ["Ta", 0.9558, 0.5935, 0.828], ["O", 0.1981, 0.8675, 0.6284], ["O", 0.6005, 0.273, 0.806], ["Ta", 0.0374, 0.3619, 0.9372], ["O", 0.2529, 0.445, 0.8092], ["O", 0.6594, 0.4467, 0.7276], ["O", 0.2896, 0.3091, 0.9036], ["O", 0.2142, 0.2817, 0.767], ["Ta", 0.6842, 0.2433, 0.9277], ["Ta", 0.1961, 0.7101, 0.6467], ["O", 0.0188, 0.0228, 0.6296], ["O", 0.3379, 0.244, 0.8135], ["O", 0.5095, 0.2989, 0.671], ["O", 0.8843, 0.7099, 0.8103], ["Ta", 0.1414, 0.5879, 0.7211], ["Ta", 0.6515, 0.4896, 0.6461], ["O", 0.8355, 0.7072, 0.8965], ["O", 0.1388, 0.2254, 0.8486], ["Ta", 0.6938, 0.5362, 0.881], ["O", 0.9841, 0.1704, 0.9178], ["O", 0.2827, 0.7655, 0.7311], ["O", 0.3462, 0.5468, 0.8601], ["O", 0.7252, 0.9519, 0.8553], ["Ta", 0.839, 0.0306, 0.9393], ["O", 0.333, 0.6929, 0.6286], ["Ta", 0.5873, 0.9669, 0.8361], ["O", 0.0164, 0.4845, 0.9616], ["Ta", 0.2751, 0.5987, 0.8268], ["O", 0.1558, 0.6125, 0.6814], ["O", 0.0384, 0.5713, 0.6281], ["O", 0.8345, 0.5231, 0.8577], ["Ta", 0.8033, 0.8448, 0.8764], ["O", 0.3244, 0.1666, 0.6285], ["Ta", 0.1526, 0.162, 0.651], ["O", 0.2712, 0.7001, 0.7929], ["Ta", 0.4824, 0.8558, 0.9381], ["O", 0.632, 0.0105, 0.7974], ["O", 0.8683, 0.3322, 0.9157], ["Ta", 0.2315, 0.8452, 0.7942], ["O", 0.2342, 0.0755, 0.6752], ["O", 0.8547, 0.187, 0.9627], ["O", 0.5372, 0.9832, 0.7473], ["O", 0.49, 0.1144, 0.6968], ["Sn", 0.4526, 0.3367, 0.9315], ["O", 0.9882, 0.2464, 0.7991], ["O", 0.4574, 0.9914, 0.9634], ["O", 0.054, 0.0632, 0.7337], ["O", 0.6696, 0.6746, 0.8584], ["Ta", 0.1573, 0.2273, 0.8074], ["O", 0.5533, 0.3805, 0.8562], ["Ta", 0.3627, 0.5332, 0.8975], ["O", 0.1847, 0.4833, 0.9127], ["O", 0.8252, 0.0039, 0.6723], ["O", 0.6535, 0.8894, 0.9623], ["O", 0.5275, 0.7271, 0.7625], ["Ta", 0.1602, 0.2691, 0.7304], ["O", 0.9928, 0.9685, 0.8699], ["O", 0.7092, 0.5769, 0.6822], ["O", 0.7624, 0.9399, 0.7287], ["Ta", 0.9363, 0.3358, 0.7718], ["O", 0.5453, 0.0959, 0.8508], ["O", 0.6478, 0.8405, 0.6275], ["O", 0.104, 0.8436, 0.7688], ["O", 0.4608, 0.7201, 0.9091], ["O", 0.5088, 0.0305, 0.6328], ["Sn", 0.5591, 0.1435, 0.774], ["O", 0.3348, 0.1709, 0.9611], ["O", 0.5618, 0.9072, 0.6831], ["O", 0.7531, 0.2534, 0.7605], ["Ta", 0.675, 0.9841, 0.6503], ["O", 0.8376, 0.7274, 0.7507], ["Ta", 0.9324, 0.8466, 0.7831], ["O", 0.507, 0.4987, 0.6287], ["O", 0.9102, 0.8194, 0.6985], ["O", 0.5267, 0.5148, 0.9041], ["O", 0.3126, 0.8882, 0.6741], ["O", 0.4327, 0.7918, 0.8373], ["Ta", 0.1717, 0.1346, 0.88], ["O", 0.166, 0.8726, 0.9632], ["O", 0.9826, 0.2588, 0.7406], ["O", 0.4511, 0.1847, 0.7465], ["Ta", 0.293, 0.9978, 0.9372], ["O", 0.9387, 0.9773, 0.9626], ["O", 0.6529, 0.0531, 0.9239], ["Ta", 0.3923, 0.0839, 0.658], ["O", 0.7573, 0.8891, 0.9107], ["O", 0.1502, 0.33, 0.9624], ["Sn", 0.4344, 0.92, 0.7094], ["O", 0.674, 0.3521, 0.6277], ["O", 0.794, 0.8977, 0.7864], ["Ta", 0.8184, 0.6293, 0.7162], ["O", 0.3463, 0.3198, 0.7147], ["O", 0.0742, 0.1772, 0.6868], ["O", 0.0556, 0.5171, 0.7571], ["O", 0.7927, 0.1444, 0.629], ["O", 0.2075, 0.4625, 0.7199], ["O", 0.0631, 0.0289, 0.7997], ["Ta", 0.9148, 0.9855, 0.7048], ["O", 0.1297, 0.7908, 0.8267], ["O", 0.3676, 0.711, 0.9624], ["O", 0.1854, 0.3197, 0.6306]]}, "structure_after_r2scan": {"lattice_angstrom": [[9.567, 5.524, 0.0], [-9.567, 5.524, 0.0], [0.0, 0.0, 47.517]], "sites_fractional": [["Ga", 0.0035, 0.5062, 0.5914], ["Ga", 0.1699, 0.8375, 0.5905], ["Ga", 0.0024, 0.0027, 0.5884], ["Ga", 0.1696, 0.3358, 0.5912], ["Ga", 0.3372, 0.6705, 0.5889], ["Ga", 0.3354, 0.1693, 0.5895], ["Ga", 0.5012, 0.5, 0.591], ["Ga", 0.6672, 0.8314, 0.588], ["Ga", 0.4998, 0.0053, 0.5916], ["Ga", 0.6715, 0.3349, 0.5895], ["Ga", 0.8321, 0.665, 0.5908], ["Ga", 0.8303, 0.1631, 0.5924], ["N", 0.1699, 0.6705, 0.5762], ["N", 0.3343, 0.003, 0.5765], ["N", 0.1697, 0.1705, 0.576], ["N", 0.3356, 0.5019, 0.5774], ["N", 0.5028, 0.8398, 0.577], ["N", 0.5026, 0.3343, 0.5768], ["N", 0.6661, 0.6648, 0.5762], ["N", 0.8344, 0.0012, 0.5765], ["N", 0.6687, 0.1671, 0.5772], ["N", 0.8381, 0.5025, 0.5765], ["N", 0.9999, 0.8331, 0.5777], ["N", 0.9991, 0.3334, 0.5795], ["Ga", 0.1667, 0.6672, 0.5358], ["Ga", 0.3337, 0.0003, 0.5358], ["Ga", 0.1677, 0.1676, 0.5355], ["Ga", 0.3339, 0.4999, 0.5361], ["Ga", 0.5001, 0.8349, 0.5359], ["Ga", 0.5004, 0.3335, 0.536], ["Ga", 0.6666, 0.6657, 0.5357], ["Ga", 0.8336, 0.0009, 0.5357], ["Ga", 0.6669, 0.1664, 0.5362], ["Ga", 0.8345, 0.5006, 0.5359], ["Ga", 0.9999, 0.8325, 0.5362], ["Ga", 0.9996, 0.3333, 0.537], ["N", 0.0, 0.5, 0.5223], ["N", 0.1667, 0.8333, 0.5223], ["N", 0.0, 0.0, 0.5223], ["N", 0.1667, 0.3333, 0.5223], ["N", 0.3333, 0.6667, 0.5223], ["N", 0.3333, 0.1667, 0.5223], ["N", 0.5, 0.5, 0.5223], ["N", 0.6667, 0.8333, 0.5223], ["N", 0.5, 0.0, 0.5223], ["N", 0.6667, 0.3333, 0.5223], ["N", 0.8333, 0.6667, 0.5223], ["N", 0.8333, 0.1667, 0.5223], ["Ga", 0.0, 0.5, 0.4812], ["Ga", 0.1667, 0.8333, 0.4812], ["Ga", 0.0, 0.0, 0.4812], ["Ga", 0.1667, 0.3333, 0.4812], ["Ga", 0.3333, 0.6667, 0.4812], ["Ga", 0.3333, 0.1667, 0.4812], ["Ga", 0.5, 0.5, 0.4812], ["Ga", 0.6667, 0.8333, 0.4812], ["Ga", 0.5, 0.0, 0.4812], ["Ga", 0.6667, 0.3333, 0.4812], ["Ga", 0.8333, 0.6667, 0.4812], ["Ga", 0.8333, 0.1667, 0.4812], ["N", 0.1667, 0.6667, 0.4677], ["N", 0.3333, 1.0, 0.4677], ["N", 0.1667, 0.1667, 0.4677], ["N", 0.3333, 0.5, 0.4677], ["N", 0.5, 0.8333, 0.4677], ["N", 0.5, 0.3333, 0.4677], ["N", 0.6667, 0.6667, 0.4677], ["N", 0.8333, 1.0, 0.4677], ["N", 0.6667, 0.1667, 0.4677], ["N", 0.8333, 0.5, 0.4677], ["N", 0.0, 0.8333, 0.4677], ["N", 1.0, 0.3333, 0.4677], ["Ga", 0.1667, 0.6667, 0.4265], ["Ga", 0.3333, 1.0, 0.4265], ["Ga", 0.1667, 0.1667, 0.4265], ["Ga", 0.3333, 0.5, 0.4265], ["Ga", 0.5, 0.8333, 0.4265], ["Ga", 0.5, 0.3333, 0.4265], ["Ga", 0.6667, 0.6667, 0.4265], ["Ga", 0.8333, 1.0, 0.4265], ["Ga", 0.6667, 0.1667, 0.4265], ["Ga", 0.8333, 0.5, 0.4265], ["Ga", 0.0, 0.8333, 0.4265], ["Ga", 1.0, 0.3333, 0.4265], ["N", 0.0, 0.5, 0.413], ["N", 0.1667, 0.8333, 0.413], ["N", 0.0, 0.0, 0.413], ["N", 0.1667, 0.3333, 0.413], ["N", 0.3333, 0.6667, 0.413], ["N", 0.3333, 0.1667, 0.413], ["N", 0.5, 0.5, 0.413], ["N", 0.6667, 0.8333, 0.413], ["N", 0.5, 0.0, 0.413], ["N", 0.6667, 0.3333, 0.413], ["N", 0.8333, 0.6667, 0.413], ["N", 0.8333, 0.1667, 0.413], ["Ga", 0.0, 0.5, 0.3718], ["Ga", 0.1667, 0.8333, 0.3718], ["Ga", 0.0, 0.0, 0.3718], ["Ga", 0.1667, 0.3333, 0.3718], ["Ga", 0.3333, 0.6667, 0.3718], ["Ga", 0.3333, 0.1667, 0.3718], ["Ga", 0.5, 0.5, 0.3718], ["Ga", 0.6667, 0.8333, 0.3718], ["Ga", 0.5, 0.0, 0.3718], ["Ga", 0.6667, 0.3333, 0.3718], ["Ga", 0.8333, 0.6667, 0.3718], ["Ga", 0.8333, 0.1667, 0.3718], ["N", 0.1667, 0.6667, 0.3584], ["N", 0.3333, 1.0, 0.3584], ["N", 0.1667, 0.1667, 0.3584], ["N", 0.3333, 0.5, 0.3584], ["N", 0.5, 0.8333, 0.3584], ["N", 0.5, 0.3333, 0.3584], ["N", 0.6667, 0.6667, 0.3584], ["N", 0.8333, 1.0, 0.3584], ["N", 0.6667, 0.1667, 0.3584], ["N", 0.8333, 0.5, 0.3584], ["N", 0.0, 0.8333, 0.3584], ["N", 1.0, 0.3333, 0.3584], ["H", 0.3333, 1.0, 0.3369], ["H", 0.1667, 0.1667, 0.3369], ["H", 0.3333, 0.5, 0.3369], ["H", 0.5, 0.8333, 0.3369], ["H", 0.6667, 0.6667, 0.3369], ["H", 0.6667, 0.1667, 0.3369], ["H", 0.8333, 0.5, 0.3369], ["H", 0.0, 0.8333, 0.3369], ["H", 1.0, 0.3333, 0.3369], ["Ga", 0.0037, 0.4962, 0.9983], ["Ga", 0.1683, 0.8332, 0.001], ["Ga", 0.9955, 0.9983, 0.0], ["Ga", 0.1625, 0.3285, 0.001], ["Ga", 0.3343, 0.6671, 0.0004], ["Ga", 0.3331, 0.1643, 0.9992], ["Ga", 0.4934, 0.4917, 0.9962], ["Ga", 0.6643, 0.8369, 0.9998], ["Ga", 0.4971, 0.9975, 0.0007], ["Ga", 0.6631, 0.3278, 0.0005], ["Ga", 0.8316, 0.6654, 0.0059], ["Ga", 0.8312, 0.1664, 0.0008], ["N", 0.1651, 0.6644, 0.0131], ["N", 0.3328, 0.0003, 0.0146], ["N", 0.1654, 0.1614, 0.0131], ["N", 0.3325, 0.4976, 0.0125], ["N", 0.4992, 0.8328, 0.0147], ["N", 0.499, 0.3326, 0.0133], ["N", 0.6617, 0.6642, 0.0114], ["N", 0.8309, 1.0, 0.0143], ["N", 0.6649, 0.1643, 0.0141], ["N", 0.8344, 0.4981, 0.0122], ["N", 0.9988, 0.8323, 0.0136], ["N", 0.9969, 0.3308, 0.0145], ["Ga", 0.1667, 0.666, 0.0542], ["Ga", 0.3341, 0.001, 0.0548], ["Ga", 0.1671, 0.166, 0.0543], ["Ga", 0.3337, 0.4997, 0.0539], ["Ga", 0.4998, 0.8337, 0.0549], ["Ga", 0.4993, 0.3332, 0.0541], ["Ga", 0.6635, 0.6661, 0.0543], ["Ga", 0.8329, 0.0005, 0.0548], ["Ga", 0.6664, 0.1656, 0.0548], ["Ga", 0.8341, 0.498, 0.0547], ["Ga", 0.0016, 0.835, 0.0552], ["Ga", 0.9996, 0.3329, 0.0548], ["N", 0.0, 0.5, 0.0681], ["N", 0.1667, 0.8333, 0.0681], ["N", 0.0, 0.0, 0.0681], ["N", 0.1667, 0.3333, 0.0681], ["N", 0.3333, 0.6667, 0.0681], ["N", 0.3333, 0.1667, 0.0681], ["N", 0.5, 0.5, 0.0681], ["N", 0.6667, 0.8333, 0.0681], ["N", 0.5, 0.0, 0.0681], ["N", 0.6667, 0.3333, 0.0681], ["N", 0.8333, 0.6667, 0.0681], ["N", 0.8333, 0.1667, 0.0681], ["Ga", 0.0, 0.5, 0.1093], ["Ga", 0.1667, 0.8333, 0.1093], ["Ga", 0.0, 0.0, 0.1093], ["Ga", 0.1667, 0.3333, 0.1093], ["Ga", 0.3333, 0.6667, 0.1093], ["Ga", 0.3333, 0.1667, 0.1093], ["Ga", 0.5, 0.5, 0.1093], ["Ga", 0.6667, 0.8333, 0.1093], ["Ga", 0.5, 0.0, 0.1093], ["Ga", 0.6667, 0.3333, 0.1093], ["Ga", 0.8333, 0.6667, 0.1093], ["Ga", 0.8333, 0.1667, 0.1093], ["N", 0.1667, 0.6667, 0.1228], ["N", 0.3333, 1.0, 0.1228], ["N", 0.1667, 0.1667, 0.1228], ["N", 0.3333, 0.5, 0.1228], ["N", 0.5, 0.8333, 0.1228], ["N", 0.5, 0.3333, 0.1228], ["N", 0.6667, 0.6667, 0.1228], ["N", 0.8333, 1.0, 0.1228], ["N", 0.6667, 0.1667, 0.1228], ["N", 0.8333, 0.5, 0.1228], ["N", 0.0, 0.8333, 0.1228], ["N", 1.0, 0.3333, 0.1228], ["Ga", 0.1667, 0.6667, 0.164], ["Ga", 0.3333, 1.0, 0.164], ["Ga", 0.1667, 0.1667, 0.164], ["Ga", 0.3333, 0.5, 0.164], ["Ga", 0.5, 0.8333, 0.164], ["Ga", 0.5, 0.3333, 0.164], ["Ga", 0.6667, 0.6667, 0.164], ["Ga", 0.8333, 1.0, 0.164], ["Ga", 0.6667, 0.1667, 0.164], ["Ga", 0.8333, 0.5, 0.164], ["Ga", 0.0, 0.8333, 0.164], ["Ga", 1.0, 0.3333, 0.164], ["N", 0.0, 0.5, 0.1774], ["N", 0.1667, 0.8333, 0.1774], ["N", 0.0, 0.0, 0.1774], ["N", 0.1667, 0.3333, 0.1774], ["N", 0.3333, 0.6667, 0.1774], ["N", 0.3333, 0.1667, 0.1774], ["N", 0.5, 0.5, 0.1774], ["N", 0.6667, 0.8333, 0.1774], ["N", 0.5, 0.0, 0.1774], ["N", 0.6667, 0.3333, 0.1774], ["N", 0.8333, 0.6667, 0.1774], ["N", 0.8333, 0.1667, 0.1774], ["Ga", 0.0, 0.5, 0.2186], ["Ga", 0.1667, 0.8333, 0.2186], ["Ga", 0.0, 0.0, 0.2186], ["Ga", 0.1667, 0.3333, 0.2186], ["Ga", 0.3333, 0.6667, 0.2186], ["Ga", 0.3333, 0.1667, 0.2186], ["Ga", 0.5, 0.5, 0.2186], ["Ga", 0.6667, 0.8333, 0.2186], ["Ga", 0.5, 0.0, 0.2186], ["Ga", 0.6667, 0.3333, 0.2186], ["Ga", 0.8333, 0.6667, 0.2186], ["Ga", 0.8333, 0.1667, 0.2186], ["N", 0.1667, 0.6667, 0.2321], ["N", 0.3333, 1.0, 0.2321], ["N", 0.1667, 0.1667, 0.2321], ["N", 0.3333, 0.5, 0.2321], ["N", 0.5, 0.8333, 0.2321], ["N", 0.5, 0.3333, 0.2321], ["N", 0.6667, 0.6667, 0.2321], ["N", 0.8333, 1.0, 0.2321], ["N", 0.6667, 0.1667, 0.2321], ["N", 0.8333, 0.5, 0.2321], ["N", 0.0, 0.8333, 0.2321], ["N", 1.0, 0.3333, 0.2321], ["H", 0.3333, 1.0, 0.2536], ["H", 0.1667, 0.1667, 0.2536], ["H", 0.3333, 0.5, 0.2536], ["H", 0.5, 0.8333, 0.2536], ["H", 0.6667, 0.6667, 0.2536], ["H", 0.6667, 0.1667, 0.2536], ["H", 0.8333, 0.5, 0.2536], ["H", 0.0, 0.8333, 0.2536], ["H", 1.0, 0.3333, 0.2536], ["O", 0.6561, 0.3104, 0.9617], ["O", 0.1897, 0.0038, 0.9131], ["Ta", 0.5193, 0.2618, 0.7136], ["Ta", 0.4986, 0.182, 0.8352], ["Ta", 0.6999, 0.8692, 0.7548], ["O", 0.97, 0.5231, 0.7138], ["O", 0.4879, 0.4688, 0.9579], ["O", 0.4001, 0.9265, 0.7844], ["O", 0.8002, 0.6335, 0.6286], ["O", 0.9155, 0.4238, 0.8023], ["O", 0.3573, 0.8644, 0.9173], ["O", 0.1355, 0.5111, 0.8386], ["O", 0.3392, 0.0912, 0.8637], ["O", 0.6945, 0.3786, 0.9108], ["O", 0.4941, 0.1488, 0.9194], ["Ta", 0.9962, 0.563, 0.8279], ["O", 0.1943, 0.8488, 0.6293], ["O", 0.607, 0.2085, 0.8033], ["Ta", 0.044, 0.3495, 0.9363], ["O", 0.3142, 0.4033, 0.813], ["O", 0.692, 0.4007, 0.7261], ["O", 0.3072, 0.2838, 0.9028], ["O", 0.2416, 0.2616, 0.7668], ["Ta", 0.6948, 0.2093, 0.9316], ["Ta", 0.2001, 0.6932, 0.6471], ["O", 0.0166, 0.0284, 0.6269], ["O", 0.3557, 0.1812, 0.8128], ["O", 0.5054, 0.2705, 0.6707], ["O", 0.9224, 0.6843, 0.8127], ["Ta", 0.1616, 0.5522, 0.7208], ["Ta", 0.6576, 0.4796, 0.6472], ["O", 0.8583, 0.6804, 0.8979], ["O", 0.1598, 0.1865, 0.8467], ["Ta", 0.7287, 0.5097, 0.8799], ["O", 0.9848, 0.1573, 0.9194], ["O", 0.3005, 0.7413, 0.7323], ["O", 0.3661, 0.5195, 0.8643], ["O", 0.7597, 0.9208, 0.8522], ["Ta", 0.8359, 0.0081, 0.9378], ["O", 0.3381, 0.6849, 0.6278], ["Ta", 0.6196, 0.9239, 0.8315], ["O", 0.0176, 0.4706, 0.9608], ["Ta", 0.3145, 0.5565, 0.8257], ["O", 0.1856, 0.6012, 0.6822], ["O", 0.0409, 0.553, 0.6291], ["O", 0.8841, 0.511, 0.8601], ["Ta", 0.834, 0.8176, 0.8762], ["O", 0.3162, 0.1594, 0.629], ["Ta", 0.155, 0.1604, 0.6489], ["O", 0.3212, 0.6328, 0.7893], ["Ta", 0.4865, 0.8302, 0.9373], ["O", 0.6581, 0.9617, 0.7922], ["O", 0.8704, 0.3078, 0.9151], ["Ta", 0.248, 0.7538, 0.7787], ["O", 0.2018, 0.0329, 0.6729], ["O", 0.8219, 0.1679, 0.9611], ["O", 0.588, 0.9589, 0.7394], ["O", 0.4899, 0.083, 0.6948], ["Sn", 0.5076, 0.3324, 0.9339], ["O", 0.031, 0.2378, 0.7977], ["O", 0.4859, 0.992, 0.9622], ["O", 0.1152, 0.056, 0.731], ["O", 0.7053, 0.645, 0.8572], ["Ta", 0.1895, 0.1916, 0.806], ["O", 0.5992, 0.3485, 0.8535], ["Ta", 0.3837, 0.5004, 0.9009], ["O", 0.2023, 0.4625, 0.9145], ["O", 0.8697, 0.9466, 0.6709], ["O", 0.6567, 0.8664, 0.9616], ["O", 0.5761, 0.7008, 0.7463], ["Ta", 0.1957, 0.2589, 0.7296], ["O", 0.0209, 0.9402, 0.8696], ["O", 0.7246, 0.5556, 0.6841], ["O", 0.8382, 0.9231, 0.7256], ["Ta", 0.9695, 0.325, 0.7732], ["O", 0.5552, 0.0382, 0.846], ["O", 0.6612, 0.8163, 0.6267], ["O", 0.1128, 0.7985, 0.7639], ["O", 0.4808, 0.6929, 0.9121], ["O", 0.4855, 0.0383, 0.6296], ["Sn", 0.585, 0.0906, 0.7706], ["O", 0.3547, 0.1624, 0.9605], ["O", 0.5911, 0.8978, 0.6805], ["O", 0.7879, 0.2149, 0.7621], ["Ta", 0.7266, 0.955, 0.6525], ["O", 0.851, 0.6698, 0.7511], ["Ta", 0.9607, 0.8051, 0.7828], ["O", 0.511, 0.4856, 0.6296], ["O", 0.9715, 0.7801, 0.7003], ["O", 0.5543, 0.489, 0.9027], ["O", 0.3199, 0.8654, 0.674], ["O", 0.4781, 0.7446, 0.8343], ["Ta", 0.203, 0.1145, 0.8795], ["O", 0.1826, 0.8629, 0.9635], ["O", 0.0329, 0.2792, 0.7392], ["O", 0.4795, 0.1477, 0.7453], ["Ta", 0.3107, 0.9868, 0.9375], ["O", 0.94, 0.9697, 0.9633], ["O", 0.6613, 0.0221, 0.9208], ["Ta", 0.3819, 0.0622, 0.6581], ["O", 0.7853, 0.8708, 0.9096], ["O", 0.1321, 0.2999, 0.9637], ["Sn", 0.4511, 0.893, 0.7068], ["O", 0.6872, 0.3508, 0.6278], ["O", 0.8098, 0.8424, 0.7827], ["Ta", 0.8463, 0.5893, 0.7165], ["O", 0.3818, 0.3091, 0.7167], ["O", 0.0968, 0.1772, 0.6871], ["O", 0.0963, 0.527, 0.7604], ["O", 0.7934, 0.1162, 0.6307], ["O", 0.258, 0.4586, 0.7184], ["O", 0.0795, 0.9959, 0.7964], ["Ta", 0.9894, 0.9563, 0.7017], ["O", 0.1707, 0.7308, 0.8145], ["O", 0.3659, 0.6991, 0.9629], ["O", 0.185, 0.32, 0.6297]]}, "definitions": "The barrier for holes is the channel's valence edge less the insulator's, and that for electrons is the insulator's conduction edge less the channel's. By our own rule, the glass's valence edge passes over one filled level for every 20 anions, which in oxides usually puts it 0.2 to 0.7 eV under the highest, and with nitrogen can put it further. Its conduction edge passes over up to as many empty levels that are spread over fewer than ten atoms.", "run_times": ["r²SCAN and HSE06 on the channel's crystal (4 atoms): 11 s on 16 vCPUs (Intel Xeon).", "melt, quench and vibrations of the glass with PET-MAD, 6 runs (100 atoms): 911 to 2,819 s each on 4 vCPUs (AMD EPYC, Intel Xeon).", "r²SCAN relaxation of the glass in the DFT code, 6 runs (100 atoms): 251 to 577 s each on 16 vCPUs (Intel Xeon).", "levels of the glass in the DFT code, once with HSE06 and twice with dielectric-dependent PBE0, 6 runs (100 atoms): 369 to 763 s each on 16 vCPUs (Intel Xeon).", "melt and quench of the insulator on the channel with PET-MAD, 10 runs (284 atoms): 1,287 to 4,388 s each on 16 vCPUs (AMD EPYC).", "r²SCAN relaxation of the stack in the DFT code, 10 runs (374 atoms): 562 to 1,865 s each on 16 vCPUs (Intel Xeon)."]}